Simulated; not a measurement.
{"formula": "Mg15Bi", "space_group": "P-6m2", "property": "electric field gradients and quadrupole couplings", "method": {"name": "r²SCAN", "program": "dft", "known_error": "In our tests on 74 crystals, 83 quadrupole couplings of various elements lay typically 10% from the measured ones, and within 25% four times in five, though small ones can be far off."}, "notes": ["The gradients are for atoms at rest. Vzz is the tensor's principal value of largest size. A coupling is the size of eQVzz/h, for the isotope's tabulated quadrupole moment Q (Stone, IAEA, INDC(NDS)-0833, 2021, and for Bi arXiv:2503.19488). A site's number counts its element's sites in the structure's order. The gradients are calculated with harder PAW data than usual, which can change the gradients at elements other than Bi by about a tenth.", "Spin–orbit coupling is left out, which can move the gradients at and beside Bi. In our tests it moved some heavy elements' by next to nothing, and Bi's in Bi₂Se₃ by over half."], "caution": "Some of these results are doubtful; see the notes after them.", "structure": {"cell": {"a": 6.395, "c": 10.392}, "sites": [["Mg", "1a", 0, 0, 0], ["Mg", "2h", "1/3", "2/3", 0.2493], ["Mg", "3j", 0.5001, 0.4999, 0], ["Mg", "3k", 0.4989, 0.5011, 0.5], ["Mg", "6n", 0.8311, 0.1689, 0.247], ["Bi", "1b", 0, 0, 0.5]], "relaxed_in": "r²SCAN", "starting_structure": "a calculated one from the Materials Project"}, "values": {"sites": {"Mg1": {"Vzz_1e21_V_per_m2": -0.05, "asymmetry": 0.0, "isotope": "25Mg", "quadrupole_coupling_size_MHz": 0.22, "highest_NQR_line_MHz": 0.066}, "Mg2": {"Vzz_1e21_V_per_m2": 0.07, "asymmetry": 0.0, "isotope": "25Mg", "quadrupole_coupling_size_MHz": 0.328, "highest_NQR_line_MHz": 0.098}, "Mg3": {"Vzz_1e21_V_per_m2": 0.08, "asymmetry": 0.79, "isotope": "25Mg", "quadrupole_coupling_size_MHz": 0.402, "highest_NQR_line_MHz": 0.11}, "Mg4": {"Vzz_1e21_V_per_m2": 0.85, "asymmetry": 0.05, "isotope": "25Mg", "quadrupole_coupling_size_MHz": 4.11, "highest_NQR_line_MHz": 1.23}, "Mg5": {"Vzz_1e21_V_per_m2": 0.46, "asymmetry": 0.44, "isotope": "25Mg", "quadrupole_coupling_size_MHz": 2.2, "highest_NQR_line_MHz": 0.636}, "Bi": {"Vzz_1e21_V_per_m2": 12.9, "asymmetry": 0.0, "Vzz_axis": "along c", "isotope": "209Bi", "quadrupole_coupling_size_MHz": 132, "highest_NQR_line_MHz": 21.9}}}, "ground_state": {"method": "r²SCAN", "program": "dft", "energy_above_hull_meV_per_atom": 36, "magnetic_order": "none"}, "notes_on_the_results": {"notes": ["At Bi, a coarser mesh of k-points changes the gradient by 10%.", "By Löwdin's projections, Bi's p orbital along the axis of Vzz holds 1.53 electrons, and the two across it 1.57 each on average. These counts move charge from anions to cations, so they compare only between sites with like neighbours, and to about 0.03 electron. In our tests an imbalance of under 0.2 electron followed the gradient poorly.", "At Mg1, Mg2, Mg3, Mg4 and Mg5, a coarser mesh of k-points may change the gradient by up to a quarter, or by 0.04 × 10²¹ V/m² where it is small."]}, "run_times": {"this_property": ["r²SCAN single point with electric field gradients (16 atoms, 600 k-points, 800 eV cutoff): 41 s on 16 vCPUs (AMD EPYC).", "r²SCAN single point with electric field gradients (16 atoms, 320 k-points, 800 eV cutoff): 75 s on 4 vCPUs (AMD EPYC).", "r²SCAN single point (16 atoms, 847 k-points): 29 s on 16 vCPUs (AMD EPYC).", "Together these used 24 vCPU-minutes."]}}